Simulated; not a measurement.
{"formula": "ScNbFe2", "space_group": "P4/mmm", "property": "altermagnetism and spin splitting", "method": {"name": "r²SCAN", "program": "dft", "known_error": "Its classing of a given order agreed with a second analysis for all 137 antiferromagnets in our tests, so it is as sure as the calculated order and structure."}, "notes": ["In the calculated order, spins are opposed in all of the Fe–Fe pairs at 2.83 Å and in none at 3.10 Å. The real crystal's pattern can be another.", "The remaining notes are on the crystal's structure and ground state.", "r²SCAN puts the magnetic metals Cr, Fe and Co too low in energy beside many of their compounds, so one that has been made can seem unstable, most of all where that element is among its competing phases.", "r²SCAN can give a metal moments that are too large, or that the real one lacks, and can choose the wrong order."], "structure": {"cell": {"a": 3.098, "c": 6.208}, "sites": [["Sc", "1a", 0, 0, 0], ["Nb", "1b", 0, 0, 0.5], ["Fe", "2h", 0.5, 0.5, 0.2717]], "relaxed_in": "r²SCAN", "starting_structure": "a calculated one from the Alexandria database"}, "values": {"is_altermagnet": false, "largest_spin_moment_within_a_sphere_μB": 1.36}, "ground_state": {"method": "r²SCAN", "program": "dft", "energy_above_hull_meV_per_atom": 160, "magnetic_order": "antiferromagnetic"}, "notes_on_the_results": {"notes": ["It isn't an altermagnet, since an inversion takes one spin's atoms to the other's, which makes the two spins' bands the same at every k-point. None of the orders that were searched is one."]}}